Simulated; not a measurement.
{"formula": "Ga2AsP", "space_group": "P-4m2", "property": "core-level shift in X-ray photoemission", "of": {"line": "Ga 2p", "reference": "gallium, in space group 64"}, "method": {"name": "r²SCAN without spin–orbit coupling, with a core electron taken out of one atom in a supercell of 32 atoms, and the valence electrons relaxed (ΔSCF). Our own script subtracts the reference crystal's result", "program": "VASP 6.6.1, with our DFT code and pydefect 0.10.1 for a charged supercell's images", "known_error": "In our tests on 31 lines of mostly covalent crystals with a gap and no oxygen or halogen, it missed the measured shifts by 0.3 eV on average, usually too high, and by about 0.9 in diamond, AlN and ZnS, while in ionic oxides most shifts were about 1 eV too high."}, "notes": ["The hole leaves the supercell charged. The screening part includes a correction of +0.23 eV for its periodic images, with the electrons' permittivity of 10.3 that our DFT code gives in r²SCAN.", "Counted from the valence band's top, as the known error's measurements of such crystals are too, a shift tells as much of that top as of the atom's charge. Counted from the Fermi level, as most spectra are, the line would lie higher by up to that top's real distance from the conduction band. The top is r²SCAN's, whose error differs between kinds of state, so a small shift between two crystals with unlike tops may be the functional's.", "A positive shift is a higher binding energy than the reference's. The initial-state part is from the level's depth in the ground state, and the screening part is positive where the hole is screened less well than in the reference. Satellites, vibrations and surfaces are left out.", "The level's depth is from the crystal's own cell, and the screening part from two runs of the supercell with the same settings, with the hole and without. There the hole's atom is a species of its own, and the others may have softer PAW files.", "The reference was calculated at its measured structure.", "The remaining notes are on the crystal's structure and ground state.", "The gap in r²SCAN is typically 20 to 30% too narrow, by our tests."], "values": {"binding_energy_from_the_valence_band_top_eV": 1116.59, "binding_energy_shift_eV": 0.19, "initial_state_part_eV": -0.42, "screening_part_eV": 0.61, "counted_from": "the valence band's top", "reference_counted_from": "the Fermi level"}, "structure": {"cell": {"a": 3.929, "c": 5.559}, "sites": [["Ga", "2g", 0, 0.5, 0.2585], ["As", "1a", 0, 0, 0], ["P", "1c", 0.5, 0.5, 0.5]], "relaxed_in": "r²SCAN", "starting_structure": "an ordered model of a disordered alloy, made by putting other elements into a structure from the Materials Project or the Crystallography Open Database and relaxing it with the learned potential PET-OMat"}, "ground_state": {"method": "r²SCAN", "program": "our DFT code", "energy_above_hull_meV_per_atom": 8, "magnetic_order": "none"}, "run_times": {"this_property": ["Our DFT code, r²SCAN DFPT permittivity and Born charges with their ground state (4 atoms, 216 k-points, 1,728-point k-mesh for the density and further k-points of its own for the field's response): 70 s on 4 vCPUs (AMD EPYC).", "pydefect, image-charge correction: 3 s on 4 vCPUs (AMD EPYC).", "Its runs, timed or not, include those on its reference."]}}